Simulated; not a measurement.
{"formula": "KMnPSe5", "space_group": "C2/m", "property": "Bader charges", "method": {"name": "r²SCAN+rVV10, with Bader's analysis of the density", "program": "our DFT code", "known_error": "In our tests on over 100 crystals, our DFT code's and VASP's mean charges of an element differed by 0.01 e in the median, and by about 0.3 e at most, in perchlorates, where our DFT code's match a calculation with all the electrons."}, "notes": ["Sites are numbered by element in the order of the structure's list, and are given only where an element's atoms differ by 0.05 e or more.", "A Bader charge is not an oxidation state: in a salt it's usually smaller, and in an alloy it also counts how the atoms share the space.", "Our own script averages the atoms' charges, and gives any maximum of the density on a bond between two like atoms of a non-metal or metalloid to those atoms.", "The remaining notes are on the crystal's structure and ground state.", "Without a U, the gap in r²SCAN+rVV10 of a compound with moments on an open d shell can be several times too narrow.", "r²SCAN+rVV10 can choose the wrong magnetic order, or give one to a crystal that really has none."], "values": {"mean_charges_e": {"K": 0.83, "Mn": 1.15, "P": 0.49, "Se": -0.49}, "charges_of_unlike_sites_e": {"Se1": -0.57, "Se2": -0.58, "Se3": -0.49, "Se4": -0.41}, "mean_basin_volumes_Å3": {"K": 22.4, "Mn": 10.4, "P": 15.4, "Se": 33.2}}, "structure": {"cell": {"a": 18.343, "b": 7.255, "c": 6.508, "beta": 98.45}, "sites": [["K", "4i", 0.2249, 0, 0.2144], ["Mn", "4g", 0, 0.2384, 0], ["P", "4i", 0.3648, 0, 0.7741], ["Se", "4i", 0.0623, 0, 0.8385], ["Se", "4i", 0.2462, 0, 0.7259], ["Se", "4i", 0.4159, 0, 0.1116], ["Se", "8j", 0.0828, 0.2511, 0.3373]], "relaxed_in": "r²SCAN+rVV10", "starting_structure": "a calculated one from the Open Quantum Materials Database"}, "ground_state": {"method": "r²SCAN+rVV10", "program": "our DFT code", "energy_above_hull_meV_per_atom": 33, "magnetic_order": "antiferromagnetic"}, "run_times": {"this_property": ["Our DFT code, r²SCAN+rVV10 single point with Bader charges (32 atoms, 49 k-points, spin-polarised): 3.2 min on 16 vCPUs (Intel Xeon)."]}}